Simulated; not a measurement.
{"formula": "MnNb3S6", "space_group": "P6_322", "property": "plasma frequency and Fermi velocity", "method": {"name": "r²SCAN", "program": "The DFT code and BoltzTraP2 26.3.1", "known_error": "In our tests on 28 metals, its plasma frequencies missed the measured ones by 13% in the median and were mostly too high, most of all in the magnets Fe and FeSn, at 1.7 and 2.6 times the measured."}, "notes": ["BoltzTraP2 interpolated the bands from 150 irreducible k-points. The sums over the Fermi surface are at 300 K, without spin–orbit coupling. The plasma frequency is Drude's, unscreened. All electrons are taken to have one mean free path λ, which isn't calculated. Correlations that make electrons heavier are left out.", "These are the figures of the magnetic order that is given, and can change much with that order.", "The remaining notes are on the crystal's structure and ground state.", "Without a U, r²SCAN can turn an insulating sulfide or selenide with moments into a metal, as r²SCAN did GaV₄S₈ in our tests, though most such metals had no gap in HSE06 either.", "r²SCAN can give a metal moments that are too large, or that the real one lacks, and can choose the wrong order."], "structure": {"cell": {"a": 5.822, "c": 12.569}, "sites": [["Mn", "2c", "1/3", "2/3", 0.25], ["Nb", "2a", 0, 0, 0], ["Nb", "4f", "1/3", "2/3", 0.5014], ["S", "12i", 0.0015, 0.3325, 0.624]], "relaxed_in": "r²SCAN", "starting_structure": "a calculated one from the Materials Project"}, "values": {"plasma_frequency_eV": 2.11, "rms_fermi_velocity_1e5_m_per_s": 3.11, "resistivity_times_mean_free_path_1e-16_ohm_m2": 35.6, "lowest_plasma_frequency_eV": 1.15, "highest_plasma_frequency_eV": 2.46, "resistivity_times_mean_free_path_along_best_axis_1e-16_ohm_m2": 26.1, "resistivity_times_mean_free_path_along_worst_axis_1e-16_ohm_m2": 133, "spin_polarisation_of_current_percent": 39}, "ground_state": {"method": "r²SCAN", "program": "dft", "energy_above_hull_meV_per_atom": 0, "magnetic_order": "ferromagnetic"}, "notes_on_the_results": {"notes": ["The plasma frequency is 2.46 eV in the ab plane and 1.15 along c, with a root mean square of 2.11.", "The resistivity times λ is 26.1 × 10⁻¹⁶ Ω m² in the ab plane and 133 along c, with a harmonic mean of 35.6.", "The mean plasma frequency is 1.76 eV for the majority spin and 1.16 eV for the minority spin, which add in squares. In these sums the two spins have 0.25 and 0.08 states per eV and atom, with root-mean-square velocities of 2.97 and 3.50 × 10⁵ m/s. With one relaxation time, the current's spin polarisation is 39%, in favour of the majority spin."]}, "run_times": {"this_property": ["r²SCAN single point with band energies, 5 runs (20 atoms, 324 k-points, spin-polarised): from 63 s (bands at 30 k-points) to 2.9 min (bands at 320 k-points) on 16 vCPUs (AMD EPYC), summing to 10 min.", "BoltzTraP2, band interpolation and Boltzmann transport, 3 runs (20 atoms, 12 bands): from 3 s (30 irreducible k-points) to 3 s (150 irreducible k-points) on 4 vCPUs (AMD EPYC), summing to 9 s.", "Together these used 2.7 vCPU-hours."]}}